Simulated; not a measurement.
{"step": "AlCl3I* → AlCl2I* + Cl*", "face": "Al₃Sc(111)", "about": "Part of a network of reactions for the thermal atomic layer deposition of Al3Sc on itself. The slab was cut from the crystal at rev-vdW-DF2's lattice (a = 4.094 Å), and is 7.3 Å thick, with its lowest 50% of atoms held and Al and Sc outermost. In rev-vdW-DF2 it had the lowest surface energy of 9 endings of 5 low-index faces that aren't polar, each in its smallest cell, at chemical potentials midway between those of the film's equilibria with its two neighbouring solids. In rev-vdW-DF2's tests of this slab with Cl, CO and an adatom, a finer k-mesh than the energies' moved an energy of adsorption by up to 0.03 eV (2.3%), a wider cell (where the site was the same) by 0.04 eV (2.8%), and more held layers by 0.11 eV (7.6%), where the percentages are of those energies' mean size.", "method": "Plane-wave PAW DFT in our DFT code. rev-vdW-DF2 made the structures and vibrations, from starts that learned potentials proposed, and r²SCAN+rVV10, optB88-vdW and RPBE are single points on those structures. optB88-vdW is close kin to rev-vdW-DF2, so their agreement shows little, and RPBE has no dispersion, so it binds large fragments too weakly. A star marks what is adsorbed. Each fragment is alone in its cell on a clean face, where a film that grows is crowded and rough. Energies are electronic, with no zero-point energy unless they say so. The slab is Al48Sc16, with its lowest 32 atoms held, in a cell of 1.16 nm² by 25 Å, with a dipole correction. Its k-mesh is 2×2 shifted for structures and 3×3 shifted for energies, which are extrapolated from a Gaussian smearing of 0.2 eV. Each energy had a search for lower electronic states. rev-vdW-DF2's also tested for a magnet, and the other methods have spin only where it found one. Wavenumbers are with the slab held still, so by the reduced mass the stretch of a bond to one of its atoms is too low, by up to about half where that atom is much the lighter. Reactants and products are each at their lowest found, and apart, from runs that aren't among those timed here. Atoms count as bonded within 1.22 times the sum of their covalent radii plus 0.1 Å, and hollows of different stacking aren't told apart.", "search": "The learned potential PET-MAD began 18 scans and 40 guesses with the bonds half made, and refined the lowest, which it also tried at 24 other places. Another learned potential climbed from 32 copies of the lowest tops. DFT tried 3 of the lowest paths, and a lower one may exist. Moves between sites and conformers are taken to be faster than the step. One calculator jumped between all these structures, which is the likely cause of any warning on its trajectory's energy.", "known_errors": ["Against 15 barriers of small molecules on Ru, Rh, Ir and NiAl, derived from measurements (three are those of functionals that match molecular beams, one of them RPBE), the mean absolute error was 0.41 eV (46% of the mean size) in rev-vdW-DF2, 0.50 (55%) in r²SCAN+rVV10, 0.35 (39%) in optB88-vdW and 0.16 (18%) in RPBE. On average rev-vdW-DF2 put the 7 from the gas 0.56 eV (77%) too low, the 5 splittings on the surface 0.29 eV (31%) too low and the 3 recombinations 0.28 eV (22%) too high. In rev-vdW-DF2, 29 differences between them of over 0.2 eV (0.87 on average) were 58% off, and 86% had the right sign. So rev-vdW-DF2 missed our pass mark (0.2 eV and 25%, with differences under 50% off and 85% right in sign). RPBE met it. Trends between faces are barely tested. No measured case had a halogen, a precursor or a large ligand, or was on Mo or a silicide.", "In all 26 whole reactions that were checked against tabulated enthalpies (of metal halides, carbonyls and RuO₄), all four methods put the way from the gaseous precursor to the film too far uphill, by a mean 1.6 to 1.9 eV a molecule (47% to 57% of the mean size). Their spread doesn't show this error, and how it's shared among the steps is unknown.", "A random 162 steps were searched again on PET-MAD alone, about three times as hard and from another seed. In rev-vdW-DF2 its top was over 0.1 eV lower (about 14% of a typical barrier) in 24, and that much higher in 11. Only 10 of the lower ones were converged saddles that lead to the products, and those were at most 0.5 eV lower.", "As a test of the program alone, VASP made r²SCAN+rVV10 single points on the same structures for 1099 steps of smaller fragments without spin. Its barriers differed from our DFT code's by a mean 0.004 eV (0.6% of their mean size), and by at most 0.03."], "outcome": "The top is a saddle that was converged on DFT's forces, with a negative curvature along its mode. DFT relaxations from its two sides gave the structures before and after it. Those could stop at 0.05 eV/Å, so either may be a shelf and no true minimum.", "top_above_the_reactants_eV": {"rev-vdW-DF2": 0.18, "r²SCAN+rVV10": 0.21, "optB88-vdW": 0.23, "RPBE": 0.34, "range": "0.16 eV, 67% of their mean size (0.05 eV without RPBE)"}, "reaction_energy_eV": {"rev-vdW-DF2": -0.77, "r²SCAN+rVV10": -0.78, "optB88-vdW": -0.7, "RPBE": -0.59, "range": "0.19 eV, 27% of their mean size (0.08 eV without RPBE)", "signs": "agree"}, "rates": {"about": "By transition-state theory, at kT/h over the highest in free energy of the top and the two sides, with no tunnelling, diffusion or count of equivalent paths. Where two fragments meet, a constant is per site, and is to be multiplied by both coverages. The adsorbate's atoms vibrate harmonically on a rigid slab, with imaginary modes and those under 50 cm⁻¹ raised to that, which understates the entropy of what is loosely bound.", "°C": [200, 300, 400], "forward": {"rev-vdW-DF2_zero_point_change_to_the_top_eV": -0.02, "rev-vdW-DF2_prefactor_over_the_top_at_300_°C_per_s": "2.3e+12", "log10_rate_constant_per_s": {"rev-vdW-DF2": [10.5, 10.9, 11.1], "r²SCAN+rVV10": [10.3, 10.7, 10.9], "optB88-vdW": [10.0, 10.4, 10.7], "RPBE": [8.8, 9.5, 9.9], "range": [1.7, 1.4, 1.2], "range_without_RPBE": [0.5, 0.5, 0.4]}}, "backward": {"rev-vdW-DF2_zero_point_change_to_the_top_eV": 0.0, "rev-vdW-DF2_prefactor_over_the_top_at_300_°C_per_s": "1.6e+12", "log10_rate_constant_per_s": {"rev-vdW-DF2": [2.1, 3.8, 5.1], "r²SCAN+rVV10": [1.6, 3.5, 4.8], "optB88-vdW": [2.3, 4.0, 5.2], "RPBE": [2.2, 4.0, 5.2], "range": [0.7, 0.5, 0.4], "range_without_RPBE": [0.7, 0.5, 0.4]}}}, "in_rev-vdW-DF2": {"apart": {"AlCl3I*": "Cl to 1 Sc; I to 1 Sc", "AlCl2I*": "Al to 2 Al and 1 Sc; Cl to 1 Sc; I to 1 Al and 1 Sc", "Cl*": "Cl to 1 Al and 1 Sc"}, "along_the_path": {"before": {"eV_against_the_top_on_the_structures_mesh": -0.15, "parting_Al1–Cl3_Å": 2.2, "bonded": "Cl to 1 Sc (×2); I to 1 Sc"}, "top": {"eV_against_the_top_on_the_structures_mesh": 0.0, "parting_Al1–Cl3_Å": 2.29, "bonded": "Cl to 1 Sc (×2); I to 1 Al and 1 Sc"}, "after": {"eV_against_the_top_on_the_structures_mesh": -0.61, "parting_Al1–Cl3_Å": 3.37, "bonded": "Al to 2 Al and 1 Sc; Cl to 1 Sc; Cl to 1 Al and 1 Sc; I to 1 Al and 1 Sc"}}, "at_the_top": {"bonds_to_the_slab_Å": {"Cl2–Sc(s)": [2.66], "Cl3–Sc(s)": [2.76], "I5–Sc(s)": [3.07], "I5–Al(s)": [3.16]}, "own_bonds_Å": {"Al1–Cl2": 2.23, "Al1–Cl3": 2.29, "Al1–Cl4": 2.12, "Al1–I5": 2.7}, "bader_charge_e": -0.93, "bader_charges_e": {"Al1": 2.18, "Cl2": -0.82, "Cl3": -0.83, "Cl4": -0.78, "I5": -0.67}, "work_function_eV": {"clean": 4.43, "with_it": 5.1}, "d_band_centre_of_the_bonded_atoms_when_clean_eV": 1.95, "largest_move_of_a_slab_atom_Å": 0.27, "wavenumbers_cm-1": "80i 25 26 44 45 66 72 98 112 149 191 224 281 391 477", "structure_Å": "Al1 0.00 0.00 2.87; Cl2 0.18 2.21 2.63; Cl3 -1.72 -1.42 2.33; Cl4 -0.18 -0.12 4.98; I5 2.22 -1.52 2.60; Sc(s) 0.32 2.44 -0.02; Sc(s) -2.52 -2.54 -0.06; Sc(s) 3.20 -2.56 -0.12; Al(s) 1.79 0.02 -0.14"}}, "run_times": ["a search for a fragment's poses with the learned potential PET-MAD (69 atoms): 538 s on 16 vCPUs (AMD EPYC).", "a search for a step's saddles with the learned potential PET-MAD (69 atoms): 968 s on 16 vCPUs (AMD EPYC).", "rev-vdW-DF2 search for a saddle and its ends in our DFT code, with the learned potential PET-MAD choosing the steps, 2 runs (69 atoms): 371 to 412 s each on 16 vCPUs (AMD EPYC).", "rev-vdW-DF2 relaxation of a slab in our DFT code (64 atoms): 17 s on 16 vCPUs (AMD EPYC).", "rev-vdW-DF2 single point on a slab in our DFT code, with a search for lower electronic states, 3 runs (64 to 69 atoms): 14 to 118 s each on 16 vCPUs (AMD EPYC).", "r²SCAN+rVV10 single point on a slab in our DFT code, with a search for lower electronic states, 2 runs (64 to 69 atoms): 59 to 91 s each on 16 vCPUs (AMD EPYC).", "optB88-vdW single point on a slab in our DFT code, with a search for lower electronic states, 2 runs (64 to 69 atoms): 23 to 49 s each on 16 vCPUs (AMD EPYC).", "RPBE single point on a slab in our DFT code, with a search for lower electronic states, 2 runs (64 to 69 atoms): 12 to 31 s each on 16 vCPUs (AMD EPYC).", "searches for saddles and their ends with a learned potential, and not DFT (69 atoms): 17 s on one shared H100.", "rev-vdW-DF2 force constants of an adsorbate by finite differences in our DFT code (69 atoms): 308 s on 16 vCPUs (AMD EPYC)."]}